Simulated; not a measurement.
{"formula": "CsCaCl3", "space_group": "Pm-3m", "property": "relaxed structure and ground state", "method": {"name": "rVV10", "program": "VASP 6.6.1", "in_general": "The crystal is relaxed with density functional theory in VASP, a plane-wave PAW code, using rVV10, a nonlocal van der Waals functional, with spin. DFT starts from a learned potential's guess (PET-MAD or PET-OMat) where that lies near the starting structure, and from the starting structure too where the guess goes far. A few collinear magnetic orders are tried wherever a moment survives, and the relaxation keeps the starting symmetry unless such an order lowers it. All this is at 0 K, for perfectly ordered crystals, without zero-point energy, spin–orbit coupling or a Hubbard U. VASP gives the energies, forces and stresses, and our own optimiser moves the atoms and the cell, with the stress corrected for the finite cutoff."}, "values": {"volume_Å3_per_atom": 31.16, "density_g_per_cm3": 2.98, "formation_energy_eV_per_atom": -2.532, "band_gap_eV": 5.14, "least_direct_gap_eV": 5.35, "magnetic_order": "none"}, "structure": {"cell": {"a": 5.381}, "sites": [["Cs", "1a", 0, 0, 0], ["Ca", "1b", 0.5, 0.5, 0.5], ["Cl", "3c", 0, 0.5, 0.5]], "relaxed_in": "rVV10", "starting_structure": "the ideal cubic perovskite, at the Materials Project's calculated volume", "before_relaxation": {"space_group": "Pm-3m", "cell": {"a": 5.418}, "sites": [["Cs", "1a", 0, 0, 0], ["Ca", "1b", 0.5, 0.5, 0.5], ["Cl", "3c", 0, 0.5, 0.5]]}}, "notes_on_the_results": {"notes": ["Relaxed CsCaCl₃: space group Pm-3m, 5 atoms in the primitive cell, 31.16 Å³ per atom, 2.98 g/cm³", "Neighbours: Cs has 12 Cl at 3.80 Å [CsCl₁₂ cuboctahedron]. Ca has 6 Cl at 2.69 Å [CaCl₆ octahedron]. Cl has 2 Ca at 2.69 Å (180° apart) and 4 Cs at 3.80 Å.", "Formation energy: −2.532 eV per atom, from bcc Cs (space group Im-3m), fcc Ca (space group Fm-3m) and Cl₂ molecules.", "Magnetism: no moments survive from a start with parallel spins.", "Band gap (rVV10): 5.14 eV, indirect, from R to Γ. The least direct gap is 5.35 eV, at Γ."]}, "run_times": {"this_calculation": ["The learned potential PET-MAD, first guess at the structure, which DFT may not use (5 atoms): 10 s on 4 vCPUs (AMD EPYC).", "VASP, rVV10 single point, 2 runs (5 atoms): 24 s (128 k-points) and 30 s (32 k-points, spin-polarised, light settings) on 16 vCPUs (AMD EPYC).", "The learned potential PET-OMat, finite-difference Hessian to precondition DFT's relaxation (5 atoms): 11 s on 4 vCPUs (AMD EPYC).", "VASP, rVV10 relaxation (5 atoms, 32 k-points, 4 steps): 2.0 min on 16 vCPUs (AMD EPYC).", "VASP, rVV10 single point with band energies (5 atoms, 54 k-points, bands at 46 k-points): 34 s on 16 vCPUs (AMD EPYC).", "Together these used 57 vCPU-minutes."]}}